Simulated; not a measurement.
{"material": "amorphous Si₀.₅Sm₀.₅O₁.₂₇N₀.₃₂ on GaN", "family": "amorphous insulators on GaN and silicon carbide", "design": {"channel": "GaN", "host": "Sm", "guest": "Si", "share": 0.5, "nitrogen": 0.2}, "what": "one periodic stack of amorphous Si₀.₅Sm₀.₅O₁.₂₇N₀.₃₂ and GaN(0001), with two interfaces", "formula": "Ga120Sm22H18N136O62Si22", "method": "Quenched from the melt with the learned potential PET-MAD, and partly relaxed in r²SCAN (our DFT code) with the channel's inner planes held. The barriers use this stack's line-up, HSE06 edges for the channel, and dielectric-dependent PBE0 edges for the vibrating glass. The channel is two mirrored halves, whose backs are capped with hydrogen and face each other across a gap.", "check_against_measurements": {"summary": "Barriers for holes were compared with 18 photoemission values from three groups, mostly of simple oxides on GaN. A change of insulator within one group's values was 0.63 eV off, against 1.03 eV for predicting no change, but among the metal oxides alone it was hardly better than predicting no change. Barriers for electrons failed the same check (1.6 eV off, no better than no change), and oxynitrides, the interface's own dipole and the other properties are unchecked.", "properties": {"barrier for holes": {"bar": "missed, with an error in a change of 0.63 eV, where 0.5 was allowed and predicting no change gives 1.03", "least_change_taken_as_resolved": "0.65 eV"}}, "failed": {"barrier for electrons": "an error in a change of 1.63 eV, against a bar of 0.50 and 1.60 for predicting no change"}}, "known_limit": "Against 12 measured cases on GaN and SiC, ten of this method's conduction edges were within about 0.8 eV, as often high as low. MgO's was about 3 eV too low, and that of an oxide of Al and Ti 1.5 eV too high. So a change in the barrier for electrons between insulators was no better than predicting none. Where our DFT code holds a lanthanide's 4f shell in the core, it uses pslibrary's PAW files with an added f projector. That projector was set by agreement with VASP, so a repeat in VASP isn't wholly independent.", "caveats": ["The learned potential treated Sm as Y. DFT has Sm with its 4f shell in the core, so the edges leave out any 4f levels.", "By our own rule, a cell is partly crystallised if its cations' strongest Bragg peak is over half a perfect crystal's. Glassy ones have 0.15 to 0.4 of it, and some lie between.", "The hybrid's gaps of these glasses can miss those of real films by about 2 eV either way. Silica's is 9.9 eV against a measured 8.9 (Afanas'ev and Stesmans, 2000), and MgO's barriers on GaN are 2.3 eV for holes and 0.1 for electrons, against a measured 1.2 and 2.8 (Supardan and colleagues, 2019)."], "against_photoemission": "This very pair wasn't compared. In the check's SiO₂ on GaN, the barrier for holes is within 0.1 eV of the median of 2 series of measurements (whose values span 1.2 eV). Nitrogen moves the valence edge, and this design may miss by another amount.", "quench_ps": 13.8, "partly_crystallised": false, "strongest_bragg_peak_of_the_cations": 0.202, "barriers_ev": {"electrons": 2.287, "holes": -0.009}, "r2scan_gap_at_one_k_point_ev": 1.365, "largest_force_left_ev_angstrom": 0.115, "structure_from_learned_potential": {"lattice_angstrom": [[9.567, 5.524, 0.0], [-9.567, 5.524, 0.0], [0.0, 0.0, 46.232]], "sites_fractional": [["Ga", 0.9986, 0.5029, 0.6048], ["Ga", 0.1603, 0.8379, 0.61], ["Ga", 0.9996, 0.0078, 0.6063], ["Ga", 0.1585, 0.3322, 0.6077], ["Ga", 0.3368, 0.671, 0.6084], ["Ga", 0.3359, 0.1708, 0.5999], ["Ga", 0.4969, 0.4968, 0.6071], ["Ga", 0.6648, 0.8342, 0.6064], ["Ga", 0.5046, 0.0075, 0.606], ["Ga", 0.6715, 0.3376, 0.6059], ["Ga", 0.8302, 0.6643, 0.6085], ["Ga", 0.832, 0.1712, 0.6041], ["N", 0.1706, 0.6749, 0.5952], ["N", 0.3309, 0.9996, 0.594], ["N", 0.1687, 0.1715, 0.5929], ["N", 0.3285, 0.5002, 0.5944], ["N", 0.4987, 0.8365, 0.5935], ["N", 0.5035, 0.3348, 0.5917], ["N", 0.6628, 0.6653, 0.5936], ["N", 0.8303, 0.0014, 0.5925], ["N", 0.6673, 0.1703, 0.5907], ["N", 0.8342, 0.5046, 0.5911], ["N", 0.9968, 0.8377, 0.594], ["N", 0.998, 0.3367, 0.5912], ["Ga", 0.1679, 0.6684, 0.5516], ["Ga", 0.3327, 0.9978, 0.5505], ["Ga", 0.1654, 0.1673, 0.5499], ["Ga", 0.3325, 0.5001, 0.5514], ["Ga", 0.4998, 0.8334, 0.5509], ["Ga", 0.5024, 0.3352, 0.5495], ["Ga", 0.6669, 0.6663, 0.5512], ["Ga", 0.8324, 0.9997, 0.5504], ["Ga", 0.6671, 0.1676, 0.5496], ["Ga", 0.8334, 0.501, 0.55], ["Ga", 0.9992, 0.833, 0.5515], ["Ga", 0.9996, 0.334, 0.5498], ["N", 0.0, 0.5, 0.5369], ["N", 0.1667, 0.8333, 0.5369], ["N", 0.0, 0.0, 0.5369], ["N", 0.1667, 0.3333, 0.5369], ["N", 0.3333, 0.6667, 0.5369], ["N", 0.3333, 0.1667, 0.5369], ["N", 0.5, 0.5, 0.5369], ["N", 0.6667, 0.8333, 0.5369], ["N", 0.5, 0.0, 0.5369], ["N", 0.6667, 0.3333, 0.5369], ["N", 0.8333, 0.6667, 0.5369], ["N", 0.8333, 0.1667, 0.5369], ["Ga", 0.0, 0.5, 0.4945], ["Ga", 0.1667, 0.8333, 0.4945], ["Ga", 0.0, 0.0, 0.4945], ["Ga", 0.1667, 0.3333, 0.4945], ["Ga", 0.3333, 0.6667, 0.4945], ["Ga", 0.3333, 0.1667, 0.4945], ["Ga", 0.5, 0.5, 0.4945], ["Ga", 0.6667, 0.8333, 0.4945], ["Ga", 0.5, 0.0, 0.4945], ["Ga", 0.6667, 0.3333, 0.4945], ["Ga", 0.8333, 0.6667, 0.4945], ["Ga", 0.8333, 0.1667, 0.4945], ["N", 0.1667, 0.6667, 0.4807], ["N", 0.3333, 1.0, 0.4807], ["N", 0.1667, 0.1667, 0.4807], ["N", 0.3333, 0.5, 0.4807], ["N", 0.5, 0.8333, 0.4807], ["N", 0.5, 0.3333, 0.4807], ["N", 0.6667, 0.6667, 0.4807], ["N", 0.8333, 1.0, 0.4807], ["N", 0.6667, 0.1667, 0.4807], ["N", 0.8333, 0.5, 0.4807], ["N", 0.0, 0.8333, 0.4807], ["N", 1.0, 0.3333, 0.4807], ["Ga", 0.1667, 0.6667, 0.4384], ["Ga", 0.3333, 1.0, 0.4384], ["Ga", 0.1667, 0.1667, 0.4384], ["Ga", 0.3333, 0.5, 0.4384], ["Ga", 0.5, 0.8333, 0.4384], ["Ga", 0.5, 0.3333, 0.4384], ["Ga", 0.6667, 0.6667, 0.4384], ["Ga", 0.8333, 1.0, 0.4384], ["Ga", 0.6667, 0.1667, 0.4384], ["Ga", 0.8333, 0.5, 0.4384], ["Ga", 0.0, 0.8333, 0.4384], ["Ga", 1.0, 0.3333, 0.4384], ["N", 0.0, 0.5, 0.4245], ["N", 0.1667, 0.8333, 0.4245], ["N", 0.0, 0.0, 0.4245], ["N", 0.1667, 0.3333, 0.4245], ["N", 0.3333, 0.6667, 0.4245], ["N", 0.3333, 0.1667, 0.4245], ["N", 0.5, 0.5, 0.4245], ["N", 0.6667, 0.8333, 0.4245], ["N", 0.5, 0.0, 0.4245], ["N", 0.6667, 0.3333, 0.4245], ["N", 0.8333, 0.6667, 0.4245], ["N", 0.8333, 0.1667, 0.4245], ["Ga", 0.0, 0.5, 0.3822], ["Ga", 0.1667, 0.8333, 0.3822], ["Ga", 0.0, 0.0, 0.3822], ["Ga", 0.1667, 0.3333, 0.3822], ["Ga", 0.3333, 0.6667, 0.3822], ["Ga", 0.3333, 0.1667, 0.3822], ["Ga", 0.5, 0.5, 0.3822], ["Ga", 0.6667, 0.8333, 0.3822], ["Ga", 0.5, 0.0, 0.3822], ["Ga", 0.6667, 0.3333, 0.3822], ["Ga", 0.8333, 0.6667, 0.3822], ["Ga", 0.8333, 0.1667, 0.3822], ["N", 0.1667, 0.6667, 0.3683], ["N", 0.3333, 1.0, 0.3683], ["N", 0.1667, 0.1667, 0.3683], ["N", 0.3333, 0.5, 0.3683], ["N", 0.5, 0.8333, 0.3683], ["N", 0.5, 0.3333, 0.3683], ["N", 0.6667, 0.6667, 0.3683], ["N", 0.8333, 1.0, 0.3683], ["N", 0.6667, 0.1667, 0.3683], ["N", 0.8333, 0.5, 0.3683], ["N", 0.0, 0.8333, 0.3683], ["N", 1.0, 0.3333, 0.3683], ["H", 0.3333, 1.0, 0.3463], ["H", 0.1667, 0.1667, 0.3463], ["H", 0.3333, 0.5, 0.3463], ["H", 0.5, 0.8333, 0.3463], ["H", 0.6667, 0.6667, 0.3463], ["H", 0.6667, 0.1667, 0.3463], ["H", 0.8333, 0.5, 0.3463], ["H", 0.0, 0.8333, 0.3463], ["H", 1.0, 0.3333, 0.3463], ["Ga", 0.0027, 0.5021, 0.0043], ["Ga", 0.1659, 0.8311, 0.0009], ["Ga", 0.0047, 0.9932, 0.9937], ["Ga", 0.1692, 0.3309, 0.9994], ["Ga", 0.3378, 0.6642, 0.0014], ["Ga", 0.3358, 0.1676, 0.9985], ["Ga", 0.5049, 0.5021, 0.0025], ["Ga", 0.6712, 0.8458, 0.9964], ["Ga", 0.5013, 0.0063, 0.9992], ["Ga", 0.6702, 0.3373, 0.0026], ["Ga", 0.8361, 0.6671, 0.9971], ["Ga", 0.8394, 0.1712, 0.0016], ["N", 0.1734, 0.6679, 0.0146], ["N", 0.3334, 0.0008, 0.0132], ["N", 0.1668, 0.1623, 0.012], ["N", 0.3352, 0.4982, 0.0151], ["N", 0.5019, 0.8371, 0.0127], ["N", 0.4998, 0.3322, 0.0144], ["N", 0.6721, 0.6757, 0.0114], ["N", 0.8418, 0.0023, 0.012], ["N", 0.67, 0.1693, 0.0147], ["N", 0.8359, 0.5049, 0.0158], ["N", 0.9992, 0.8311, 0.0135], ["N", 0.0059, 0.3348, 0.0147], ["Ga", 0.1682, 0.6677, 0.0568], ["Ga", 0.3335, 0.0005, 0.0558], ["Ga", 0.1657, 0.1647, 0.0548], ["Ga", 0.3328, 0.4993, 0.0568], ["Ga", 0.5012, 0.8343, 0.0555], ["Ga", 0.4992, 0.3324, 0.0565], ["Ga", 0.6691, 0.6694, 0.0551], ["Ga", 0.8354, 0.9993, 0.0548], ["Ga", 0.6671, 0.1667, 0.0566], ["Ga", 0.8334, 0.5016, 0.0571], ["Ga", 0.9991, 0.8334, 0.0553], ["Ga", 0.001, 0.3327, 0.0568], ["N", 0.0, 0.5, 0.07], ["N", 0.1667, 0.8333, 0.07], ["N", 0.0, 0.0, 0.07], ["N", 0.1667, 0.3333, 0.07], ["N", 0.3333, 0.6667, 0.07], ["N", 0.3333, 0.1667, 0.07], ["N", 0.5, 0.5, 0.07], ["N", 0.6667, 0.8333, 0.07], ["N", 0.5, 0.0, 0.07], ["N", 0.6667, 0.3333, 0.07], ["N", 0.8333, 0.6667, 0.07], ["N", 0.8333, 0.1667, 0.07], ["Ga", 0.0, 0.5, 0.1124], ["Ga", 0.1667, 0.8333, 0.1124], ["Ga", 0.0, 0.0, 0.1124], ["Ga", 0.1667, 0.3333, 0.1124], ["Ga", 0.3333, 0.6667, 0.1124], ["Ga", 0.3333, 0.1667, 0.1124], ["Ga", 0.5, 0.5, 0.1124], ["Ga", 0.6667, 0.8333, 0.1124], ["Ga", 0.5, 0.0, 0.1124], ["Ga", 0.6667, 0.3333, 0.1124], ["Ga", 0.8333, 0.6667, 0.1124], ["Ga", 0.8333, 0.1667, 0.1124], ["N", 0.1667, 0.6667, 0.1262], ["N", 0.3333, 1.0, 0.1262], ["N", 0.1667, 0.1667, 0.1262], ["N", 0.3333, 0.5, 0.1262], ["N", 0.5, 0.8333, 0.1262], ["N", 0.5, 0.3333, 0.1262], ["N", 0.6667, 0.6667, 0.1262], ["N", 0.8333, 1.0, 0.1262], ["N", 0.6667, 0.1667, 0.1262], ["N", 0.8333, 0.5, 0.1262], ["N", 0.0, 0.8333, 0.1262], ["N", 1.0, 0.3333, 0.1262], ["Ga", 0.1667, 0.6667, 0.1685], ["Ga", 0.3333, 1.0, 0.1685], ["Ga", 0.1667, 0.1667, 0.1685], ["Ga", 0.3333, 0.5, 0.1685], ["Ga", 0.5, 0.8333, 0.1685], ["Ga", 0.5, 0.3333, 0.1685], ["Ga", 0.6667, 0.6667, 0.1685], ["Ga", 0.8333, 1.0, 0.1685], ["Ga", 0.6667, 0.1667, 0.1685], ["Ga", 0.8333, 0.5, 0.1685], ["Ga", 0.0, 0.8333, 0.1685], ["Ga", 1.0, 0.3333, 0.1685], ["N", 0.0, 0.5, 0.1824], ["N", 0.1667, 0.8333, 0.1824], ["N", 0.0, 0.0, 0.1824], ["N", 0.1667, 0.3333, 0.1824], ["N", 0.3333, 0.6667, 0.1824], ["N", 0.3333, 0.1667, 0.1824], ["N", 0.5, 0.5, 0.1824], ["N", 0.6667, 0.8333, 0.1824], ["N", 0.5, 0.0, 0.1824], ["N", 0.6667, 0.3333, 0.1824], ["N", 0.8333, 0.6667, 0.1824], ["N", 0.8333, 0.1667, 0.1824], ["Ga", 0.0, 0.5, 0.2247], ["Ga", 0.1667, 0.8333, 0.2247], ["Ga", 0.0, 0.0, 0.2247], ["Ga", 0.1667, 0.3333, 0.2247], ["Ga", 0.3333, 0.6667, 0.2247], ["Ga", 0.3333, 0.1667, 0.2247], ["Ga", 0.5, 0.5, 0.2247], ["Ga", 0.6667, 0.8333, 0.2247], ["Ga", 0.5, 0.0, 0.2247], ["Ga", 0.6667, 0.3333, 0.2247], ["Ga", 0.8333, 0.6667, 0.2247], ["Ga", 0.8333, 0.1667, 0.2247], ["N", 0.1667, 0.6667, 0.2386], ["N", 0.3333, 1.0, 0.2386], ["N", 0.1667, 0.1667, 0.2386], ["N", 0.3333, 0.5, 0.2386], ["N", 0.5, 0.8333, 0.2386], ["N", 0.5, 0.3333, 0.2386], ["N", 0.6667, 0.6667, 0.2386], ["N", 0.8333, 1.0, 0.2386], ["N", 0.6667, 0.1667, 0.2386], ["N", 0.8333, 0.5, 0.2386], ["N", 0.0, 0.8333, 0.2386], ["N", 1.0, 0.3333, 0.2386], ["H", 0.3333, 1.0, 0.2606], ["H", 0.1667, 0.1667, 0.2606], ["H", 0.3333, 0.5, 0.2606], ["H", 0.5, 0.8333, 0.2606], ["H", 0.6667, 0.6667, 0.2606], ["H", 0.6667, 0.1667, 0.2606], ["H", 0.8333, 0.5, 0.2606], ["H", 0.0, 0.8333, 0.2606], ["H", 1.0, 0.3333, 0.2606], ["Sm", 0.2886, 0.7671, 0.9302], ["N", 0.2173, 0.5394, 0.725], ["N", 0.2631, 0.1749, 0.7297], ["Sm", 0.6395, 0.6251, 0.7284], ["Sm", 0.0426, 0.2595, 0.8556], ["Si", 0.3105, 0.5468, 0.7547], ["Sm", 0.6848, 0.3592, 0.8337], ["O", 0.5358, 0.6233, 0.6839], ["O", 0.7162, 0.2383, 0.8692], ["N", 0.2356, 0.923, 0.7515], ["Sm", 0.4208, 0.6253, 0.8778], ["N", 0.0483, 0.7845, 0.9076], ["O", 0.8523, 0.048, 0.8506], ["O", 0.3127, 0.6387, 0.8356], ["Sm", 0.8854, 0.8434, 0.6727], ["O", 0.9772, 0.4891, 0.9647], ["O", 0.8116, 0.5502, 0.855], ["Sm", 0.4764, 0.8122, 0.8083], ["O", 0.661, 0.1709, 0.6932], ["N", 0.0242, 0.9642, 0.9532], ["Si", 0.8201, 0.5446, 0.7735], ["Sm", 0.9953, 0.3968, 0.779], ["O", 0.4527, 0.4249, 0.6434], ["Si", 0.4059, 0.022, 0.7654], ["O", 0.3328, 0.9875, 0.9178], ["O", 0.1461, 0.8773, 0.6488], ["Si", 0.4464, 0.1178, 0.9374], ["Si", 0.8424, 0.4907, 0.9502], ["O", 0.8275, 0.1812, 0.9612], ["N", 0.8591, 0.6549, 0.9544], ["Si", 0.2785, 0.1766, 0.8439], ["O", 0.4793, 0.1925, 0.7633], ["O", 0.8876, 0.6904, 0.7908], ["Si", 0.3814, 0.0423, 0.8267], ["O", 0.363, 0.6726, 0.6502], ["Si", 0.5152, 0.7476, 0.6678], ["O", 0.387, 0.7073, 0.7667], ["O", 0.2438, 0.1458, 0.879], ["O", 0.6508, 0.8191, 0.6466], ["O", 0.8545, 0.6969, 0.7116], ["O", 0.1331, 0.7304, 0.8471], ["Sm", 0.4518, 0.3628, 0.7843], ["Sm", 0.9815, 0.5844, 0.8839], ["O", 0.0865, 0.3006, 0.6443], ["O", 0.1138, 0.6088, 0.7985], ["O", 0.5068, 0.994, 0.7433], ["O", 0.9349, 0.56, 0.7468], ["Si", 0.154, 0.607, 0.8326], ["O", 0.84, 0.9599, 0.7953], ["N", 0.1879, 0.3423, 0.9583], ["O", 0.9273, 0.2277, 0.8097], ["N", 0.829, 0.641, 0.6485], ["O", 0.6881, 0.3891, 0.964], ["Si", 0.016, 0.8089, 0.9428], ["Si", 0.3401, 0.4885, 0.9495], ["O", 0.9097, 0.1308, 0.7487], ["Si", 0.9534, 0.1588, 0.6639], ["O", 0.1988, 0.4051, 0.7731], ["O", 0.3564, 0.1724, 0.9572], ["O", 0.9914, 0.5117, 0.6447], ["Si", 0.6766, 0.1821, 0.6584], ["Sm", 0.4687, 0.1897, 0.713], ["Sm", 0.168, 0.1561, 0.927], ["O", 0.6999, 0.1082, 0.9139], ["O", 0.5949, 0.5006, 0.8159], ["Si", 0.6978, 0.2607, 0.9037], ["O", 0.9863, 0.0401, 0.6453], ["Sm", 0.6209, 0.9827, 0.87], ["N", 0.2043, 0.0045, 0.8303], ["Si", 0.8164, 0.0652, 0.8171], ["Si", 0.1787, 0.8736, 0.6829], ["O", 0.3378, 0.6322, 0.9602], ["Si", 0.8792, 0.9772, 0.7606], ["Sm", 0.1496, 0.2867, 0.7256], ["O", 0.2856, 0.3966, 0.6865], ["O", 0.047, 0.2314, 0.9015], ["Sm", 0.7059, 0.0263, 0.718], ["O", 0.4594, 0.811, 0.8982], ["O", 0.4388, 0.5118, 0.7516], ["O", 0.8079, 0.413, 0.7921], ["O", 0.3392, 0.9709, 0.6927], ["N", 0.5246, 0.0436, 0.9584], ["O", 0.4862, 0.5027, 0.9626], ["N", 0.4442, 0.2198, 0.8289], ["Si", 0.4434, 0.449, 0.6773], ["O", 0.6562, 0.0285, 0.8166], ["O", 0.4256, 0.9775, 0.854], ["Sm", 0.1414, 0.4914, 0.6773], ["O", 0.5395, 0.0523, 0.6441], ["O", 0.1566, 0.567, 0.9078], ["O", 0.6698, 0.9058, 0.9579], ["O", 0.1472, 0.801, 0.9614], ["N", 0.1142, 0.7102, 0.6979], ["O", 0.5866, 0.782, 0.8457], ["Sm", 0.5839, 0.4732, 0.9219], ["Sm", 0.7169, 0.6733, 0.843], ["N", 0.5474, 0.2506, 0.914], ["O", 0.5189, 0.8381, 0.6956], ["O", 0.9978, 0.2707, 0.6919], ["O", 0.0906, 0.94, 0.7006], ["O", 0.8496, 0.0186, 0.6866], ["N", 0.3823, 0.9489, 0.7981], ["O", 0.017, 0.9608, 0.7558], ["O", 0.2281, 0.2825, 0.833], ["O", 0.8151, 0.1624, 0.6461], ["O", 0.8649, 0.48, 0.6924], ["Si", 0.8416, 0.499, 0.6577], ["O", 0.6699, 0.4939, 0.7584], ["Sm", 0.3232, 0.7887, 0.7242], ["Sm", 0.1154, 0.8258, 0.7967], ["Si", 0.949, 0.6201, 0.7127], ["O", 0.7423, 0.8593, 0.7428], ["O", 0.5289, 0.4022, 0.6987], ["Sm", 0.2157, 0.9264, 0.8774], ["Sm", 0.0209, 0.3638, 0.9318], ["Si", 0.6789, 0.0509, 0.9484], ["N", 0.7082, 0.3395, 0.6457], ["Si", 0.1569, 0.0055, 0.7347], ["N", 0.8351, 0.4157, 0.9165], ["O", 0.3727, 0.4729, 0.9156], ["O", 0.047, 0.4612, 0.8485], ["O", 0.6032, 0.5906, 0.8831]]}, "structure_after_r2scan": {"lattice_angstrom": [[9.567, 5.524, 0.0], [-9.567, 5.524, 0.0], [0.0, 0.0, 46.232]], "sites_fractional": [["Ga", 0.9964, 0.5002, 0.6045], ["Ga", 0.1584, 0.8363, 0.61], ["Ga", 0.9992, 0.0063, 0.6057], ["Ga", 0.158, 0.3306, 0.608], ["Ga", 0.3357, 0.6698, 0.6082], ["Ga", 0.336, 0.172, 0.6012], ["Ga", 0.4942, 0.493, 0.6066], ["Ga", 0.6634, 0.8327, 0.6057], ["Ga", 0.502, 0.004, 0.6058], ["Ga", 0.6698, 0.3339, 0.6056], ["Ga", 0.826, 0.6582, 0.6081], ["Ga", 0.8309, 0.1686, 0.6038], ["N", 0.1688, 0.6734, 0.5952], ["N", 0.3291, 0.9992, 0.5943], ["N", 0.1685, 0.1706, 0.5926], ["N", 0.3269, 0.4991, 0.5941], ["N", 0.4971, 0.8345, 0.5929], ["N", 0.5035, 0.3333, 0.5912], ["N", 0.66, 0.6627, 0.5933], ["N", 0.8297, 0.9998, 0.5921], ["N", 0.6656, 0.1669, 0.5906], ["N", 0.8323, 0.5007, 0.5906], ["N", 0.9943, 0.8347, 0.594], ["N", 0.9969, 0.3345, 0.5911], ["Ga", 0.1677, 0.6683, 0.5517], ["Ga", 0.3324, 0.9983, 0.5508], ["Ga", 0.1659, 0.1676, 0.55], ["Ga", 0.3321, 0.5, 0.5515], ["Ga", 0.4995, 0.8331, 0.5507], ["Ga", 0.5021, 0.3346, 0.5495], ["Ga", 0.6664, 0.6658, 0.5511], ["Ga", 0.8324, 0.9997, 0.5502], ["Ga", 0.6669, 0.1673, 0.5496], ["Ga", 0.8331, 0.5003, 0.5498], ["Ga", 0.9988, 0.8326, 0.5516], ["Ga", 0.9997, 0.3338, 0.5499], ["N", 0.0, 0.5, 0.5369], ["N", 0.1667, 0.8333, 0.5369], ["N", 0.0, 0.0, 0.5369], ["N", 0.1667, 0.3333, 0.5369], ["N", 0.3333, 0.6667, 0.5369], ["N", 0.3333, 0.1667, 0.5369], ["N", 0.5, 0.5, 0.5369], ["N", 0.6667, 0.8333, 0.5369], ["N", 0.5, 0.0, 0.5369], ["N", 0.6667, 0.3333, 0.5369], ["N", 0.8333, 0.6667, 0.5369], ["N", 0.8333, 0.1667, 0.5369], ["Ga", 0.0, 0.5, 0.4945], ["Ga", 0.1667, 0.8333, 0.4945], ["Ga", 0.0, 0.0, 0.4945], ["Ga", 0.1667, 0.3333, 0.4945], ["Ga", 0.3333, 0.6667, 0.4945], ["Ga", 0.3333, 0.1667, 0.4945], ["Ga", 0.5, 0.5, 0.4945], ["Ga", 0.6667, 0.8333, 0.4945], ["Ga", 0.5, 0.0, 0.4945], ["Ga", 0.6667, 0.3333, 0.4945], ["Ga", 0.8333, 0.6667, 0.4945], ["Ga", 0.8333, 0.1667, 0.4945], ["N", 0.1667, 0.6667, 0.4807], ["N", 0.3333, 1.0, 0.4807], ["N", 0.1667, 0.1667, 0.4807], ["N", 0.3333, 0.5, 0.4807], ["N", 0.5, 0.8333, 0.4807], ["N", 0.5, 0.3333, 0.4807], ["N", 0.6667, 0.6667, 0.4807], ["N", 0.8333, 1.0, 0.4807], ["N", 0.6667, 0.1667, 0.4807], ["N", 0.8333, 0.5, 0.4807], ["N", 0.0, 0.8333, 0.4807], ["N", 1.0, 0.3333, 0.4807], ["Ga", 0.1667, 0.6667, 0.4384], ["Ga", 0.3333, 1.0, 0.4384], ["Ga", 0.1667, 0.1667, 0.4384], ["Ga", 0.3333, 0.5, 0.4384], ["Ga", 0.5, 0.8333, 0.4384], ["Ga", 0.5, 0.3333, 0.4384], ["Ga", 0.6667, 0.6667, 0.4384], ["Ga", 0.8333, 1.0, 0.4384], ["Ga", 0.6667, 0.1667, 0.4384], ["Ga", 0.8333, 0.5, 0.4384], ["Ga", 0.0, 0.8333, 0.4384], ["Ga", 1.0, 0.3333, 0.4384], ["N", 0.0, 0.5, 0.4245], ["N", 0.1667, 0.8333, 0.4245], ["N", 0.0, 0.0, 0.4245], ["N", 0.1667, 0.3333, 0.4245], ["N", 0.3333, 0.6667, 0.4245], ["N", 0.3333, 0.1667, 0.4245], ["N", 0.5, 0.5, 0.4245], ["N", 0.6667, 0.8333, 0.4245], ["N", 0.5, 0.0, 0.4245], ["N", 0.6667, 0.3333, 0.4245], ["N", 0.8333, 0.6667, 0.4245], ["N", 0.8333, 0.1667, 0.4245], ["Ga", 0.0, 0.5, 0.3822], ["Ga", 0.1667, 0.8333, 0.3822], ["Ga", 0.0, 0.0, 0.3822], ["Ga", 0.1667, 0.3333, 0.3822], ["Ga", 0.3333, 0.6667, 0.3822], ["Ga", 0.3333, 0.1667, 0.3822], ["Ga", 0.5, 0.5, 0.3822], ["Ga", 0.6667, 0.8333, 0.3822], ["Ga", 0.5, 0.0, 0.3822], ["Ga", 0.6667, 0.3333, 0.3822], ["Ga", 0.8333, 0.6667, 0.3822], ["Ga", 0.8333, 0.1667, 0.3822], ["N", 0.1667, 0.6667, 0.3683], ["N", 0.3333, 1.0, 0.3683], ["N", 0.1667, 0.1667, 0.3683], ["N", 0.3333, 0.5, 0.3683], ["N", 0.5, 0.8333, 0.3683], ["N", 0.5, 0.3333, 0.3683], ["N", 0.6667, 0.6667, 0.3683], ["N", 0.8333, 1.0, 0.3683], ["N", 0.6667, 0.1667, 0.3683], ["N", 0.8333, 0.5, 0.3683], ["N", 0.0, 0.8333, 0.3683], ["N", 1.0, 0.3333, 0.3683], ["H", 0.3333, 1.0, 0.3463], ["H", 0.1667, 0.1667, 0.3463], ["H", 0.3333, 0.5, 0.3463], ["H", 0.5, 0.8333, 0.3463], ["H", 0.6667, 0.6667, 0.3463], ["H", 0.6667, 0.1667, 0.3463], ["H", 0.8333, 0.5, 0.3463], ["H", 0.0, 0.8333, 0.3463], ["H", 1.0, 0.3333, 0.3463], ["Ga", 0.0027, 0.5008, 0.0049], ["Ga", 0.1646, 0.8295, 0.0017], ["Ga", 0.0037, 0.9904, 0.9947], ["Ga", 0.1695, 0.3288, 0.0001], ["Ga", 0.3373, 0.6612, 0.002], ["Ga", 0.3371, 0.1676, 0.9998], ["Ga", 0.505, 0.5009, 0.0031], ["Ga", 0.6708, 0.8437, 0.9971], ["Ga", 0.4999, 0.0037, 0.9997], ["Ga", 0.6698, 0.3355, 0.0036], ["Ga", 0.8355, 0.665, 0.998], ["Ga", 0.8378, 0.1688, 0.0028], ["N", 0.1736, 0.6666, 0.0149], ["N", 0.3328, 0.9991, 0.0137], ["N", 0.1666, 0.16, 0.0127], ["N", 0.3353, 0.4963, 0.0157], ["N", 0.5012, 0.835, 0.013], ["N", 0.5007, 0.3324, 0.0152], ["N", 0.672, 0.6747, 0.012], ["N", 0.8411, 0.0005, 0.0127], ["N", 0.6681, 0.1668, 0.0153], ["N", 0.8361, 0.5035, 0.0164], ["N", 0.9983, 0.8288, 0.0143], ["N", 0.0056, 0.3332, 0.0151], ["Ga", 0.1683, 0.6676, 0.0569], ["Ga", 0.3335, 0.0003, 0.056], ["Ga", 0.1656, 0.1644, 0.0551], ["Ga", 0.3328, 0.499, 0.057], ["Ga", 0.501, 0.8341, 0.0556], ["Ga", 0.4992, 0.3326, 0.0569], ["Ga", 0.669, 0.6694, 0.0552], ["Ga", 0.8352, 0.9989, 0.0551], ["Ga", 0.6666, 0.1664, 0.0568], ["Ga", 0.8334, 0.5017, 0.0573], ["Ga", 0.9989, 0.8332, 0.0557], ["Ga", 0.0011, 0.3327, 0.0569], ["N", 0.0, 0.5, 0.07], ["N", 0.1667, 0.8333, 0.07], ["N", 0.0, 0.0, 0.07], ["N", 0.1667, 0.3333, 0.07], ["N", 0.3333, 0.6667, 0.07], ["N", 0.3333, 0.1667, 0.07], ["N", 0.5, 0.5, 0.07], ["N", 0.6667, 0.8333, 0.07], ["N", 0.5, 0.0, 0.07], ["N", 0.6667, 0.3333, 0.07], ["N", 0.8333, 0.6667, 0.07], ["N", 0.8333, 0.1667, 0.07], ["Ga", 0.0, 0.5, 0.1124], ["Ga", 0.1667, 0.8333, 0.1124], ["Ga", 0.0, 0.0, 0.1124], ["Ga", 0.1667, 0.3333, 0.1124], ["Ga", 0.3333, 0.6667, 0.1124], ["Ga", 0.3333, 0.1667, 0.1124], ["Ga", 0.5, 0.5, 0.1124], ["Ga", 0.6667, 0.8333, 0.1124], ["Ga", 0.5, 0.0, 0.1124], ["Ga", 0.6667, 0.3333, 0.1124], ["Ga", 0.8333, 0.6667, 0.1124], ["Ga", 0.8333, 0.1667, 0.1124], ["N", 0.1667, 0.6667, 0.1262], ["N", 0.3333, 1.0, 0.1262], ["N", 0.1667, 0.1667, 0.1262], ["N", 0.3333, 0.5, 0.1262], ["N", 0.5, 0.8333, 0.1262], ["N", 0.5, 0.3333, 0.1262], ["N", 0.6667, 0.6667, 0.1262], ["N", 0.8333, 1.0, 0.1262], ["N", 0.6667, 0.1667, 0.1262], ["N", 0.8333, 0.5, 0.1262], ["N", 0.0, 0.8333, 0.1262], ["N", 1.0, 0.3333, 0.1262], ["Ga", 0.1667, 0.6667, 0.1685], ["Ga", 0.3333, 1.0, 0.1685], ["Ga", 0.1667, 0.1667, 0.1685], ["Ga", 0.3333, 0.5, 0.1685], ["Ga", 0.5, 0.8333, 0.1685], ["Ga", 0.5, 0.3333, 0.1685], ["Ga", 0.6667, 0.6667, 0.1685], ["Ga", 0.8333, 1.0, 0.1685], ["Ga", 0.6667, 0.1667, 0.1685], ["Ga", 0.8333, 0.5, 0.1685], ["Ga", 0.0, 0.8333, 0.1685], ["Ga", 1.0, 0.3333, 0.1685], ["N", 0.0, 0.5, 0.1824], ["N", 0.1667, 0.8333, 0.1824], ["N", 0.0, 0.0, 0.1824], ["N", 0.1667, 0.3333, 0.1824], ["N", 0.3333, 0.6667, 0.1824], ["N", 0.3333, 0.1667, 0.1824], ["N", 0.5, 0.5, 0.1824], ["N", 0.6667, 0.8333, 0.1824], ["N", 0.5, 0.0, 0.1824], ["N", 0.6667, 0.3333, 0.1824], ["N", 0.8333, 0.6667, 0.1824], ["N", 0.8333, 0.1667, 0.1824], ["Ga", 0.0, 0.5, 0.2247], ["Ga", 0.1667, 0.8333, 0.2247], ["Ga", 0.0, 0.0, 0.2247], ["Ga", 0.1667, 0.3333, 0.2247], ["Ga", 0.3333, 0.6667, 0.2247], ["Ga", 0.3333, 0.1667, 0.2247], ["Ga", 0.5, 0.5, 0.2247], ["Ga", 0.6667, 0.8333, 0.2247], ["Ga", 0.5, 0.0, 0.2247], ["Ga", 0.6667, 0.3333, 0.2247], ["Ga", 0.8333, 0.6667, 0.2247], ["Ga", 0.8333, 0.1667, 0.2247], ["N", 0.1667, 0.6667, 0.2386], ["N", 0.3333, 1.0, 0.2386], ["N", 0.1667, 0.1667, 0.2386], ["N", 0.3333, 0.5, 0.2386], ["N", 0.5, 0.8333, 0.2386], ["N", 0.5, 0.3333, 0.2386], ["N", 0.6667, 0.6667, 0.2386], ["N", 0.8333, 1.0, 0.2386], ["N", 0.6667, 0.1667, 0.2386], ["N", 0.8333, 0.5, 0.2386], ["N", 0.0, 0.8333, 0.2386], ["N", 1.0, 0.3333, 0.2386], ["H", 0.3333, 1.0, 0.2606], ["H", 0.1667, 0.1667, 0.2606], ["H", 0.3333, 0.5, 0.2606], ["H", 0.5, 0.8333, 0.2606], ["H", 0.6667, 0.6667, 0.2606], ["H", 0.6667, 0.1667, 0.2606], ["H", 0.8333, 0.5, 0.2606], ["H", 0.0, 0.8333, 0.2606], ["H", 1.0, 0.3333, 0.2606], ["Sm", 0.2892, 0.7642, 0.931], ["N", 0.1909, 0.5198, 0.7301], ["N", 0.2627, 0.1601, 0.7302], ["Sm", 0.6267, 0.6225, 0.7278], ["Sm", 0.0648, 0.2579, 0.8548], ["Si", 0.3115, 0.5304, 0.7543], ["Sm", 0.6894, 0.34, 0.8308], ["O", 0.533, 0.6143, 0.6798], ["O", 0.7286, 0.2407, 0.8708], ["N", 0.2404, 0.9137, 0.7515], ["Sm", 0.4232, 0.6213, 0.8771], ["N", 0.043, 0.7749, 0.9089], ["O", 0.8645, 0.0486, 0.8499], ["O", 0.323, 0.6406, 0.8333], ["Sm", 0.8864, 0.8349, 0.6713], ["O", 0.9779, 0.4879, 0.9655], ["O", 0.8099, 0.5364, 0.853], ["Sm", 0.4967, 0.8106, 0.8053], ["O", 0.6624, 0.1645, 0.6923], ["N", 0.0217, 0.9575, 0.9548], ["Si", 0.8125, 0.5362, 0.7716], ["Sm", 0.0085, 0.4018, 0.7745], ["O", 0.4318, 0.4033, 0.6412], ["Si", 0.4085, 0.0151, 0.7663], ["O", 0.318, 0.9934, 0.9207], ["O", 0.1377, 0.8703, 0.6489], ["Si", 0.4475, 0.1181, 0.9387], ["Si", 0.842, 0.4873, 0.9515], ["O", 0.8237, 0.1754, 0.963], ["N", 0.8551, 0.6497, 0.9559], ["Si", 0.2857, 0.1697, 0.842], ["O", 0.4747, 0.1833, 0.7653], ["O", 0.8698, 0.6746, 0.7916], ["Si", 0.3826, 0.0291, 0.8269], ["O", 0.363, 0.676, 0.6495], ["Si", 0.5158, 0.7445, 0.6665], ["O", 0.4214, 0.6934, 0.7623], ["O", 0.2374, 0.1496, 0.8762], ["O", 0.6511, 0.8202, 0.6454], ["O", 0.8493, 0.6898, 0.7106], ["O", 0.1378, 0.7266, 0.8458], ["Sm", 0.4163, 0.3437, 0.7869], ["Sm", 0.9803, 0.5732, 0.8829], ["O", 0.0828, 0.2977, 0.6442], ["O", 0.1227, 0.6094, 0.797], ["O", 0.5134, 0.9887, 0.745], ["O", 0.9377, 0.5666, 0.7462], ["Si", 0.1637, 0.6068, 0.8309], ["O", 0.8408, 0.9527, 0.7961], ["N", 0.1907, 0.3368, 0.9593], ["O", 0.9418, 0.2277, 0.8082], ["N", 0.8154, 0.6252, 0.6475], ["O", 0.6888, 0.3819, 0.9653], ["Si", 0.0114, 0.8021, 0.9439], ["Si", 0.3413, 0.4835, 0.9501], ["O", 0.9225, 0.1217, 0.7494], ["Si", 0.9502, 0.1529, 0.6631], ["O", 0.2223, 0.4088, 0.7785], ["O", 0.3681, 0.1798, 0.9596], ["O", 0.9818, 0.5029, 0.644], ["Si", 0.672, 0.1718, 0.6577], ["Sm", 0.4759, 0.1913, 0.7142], ["Sm", 0.1747, 0.1468, 0.9273], ["O", 0.7061, 0.1101, 0.9156], ["O", 0.5843, 0.4918, 0.8144], ["Si", 0.6988, 0.2579, 0.9047], ["O", 0.9908, 0.0415, 0.6443], ["Sm", 0.631, 0.9834, 0.8705], ["N", 0.2064, 0.9986, 0.8293], ["Si", 0.8277, 0.0698, 0.8168], ["Si", 0.1785, 0.8667, 0.6827], ["O", 0.3368, 0.6256, 0.9613], ["Si", 0.8852, 0.9675, 0.7618], ["Sm", 0.1508, 0.2736, 0.7254], ["O", 0.2822, 0.397, 0.6859], ["O", 0.0442, 0.2163, 0.9017], ["Sm", 0.716, 0.0277, 0.7189], ["O", 0.4661, 0.8113, 0.8995], ["O", 0.4105, 0.4673, 0.7436], ["O", 0.8101, 0.4051, 0.7883], ["O", 0.3391, 0.9621, 0.6919], ["N", 0.521, 0.0364, 0.9587], ["O", 0.4888, 0.5035, 0.9635], ["N", 0.4489, 0.2064, 0.8297], ["Si", 0.4363, 0.4405, 0.6751], ["O", 0.6693, 0.0408, 0.8167], ["O", 0.426, 0.9688, 0.8549], ["Sm", 0.1298, 0.4861, 0.6783], ["O", 0.5355, 0.0398, 0.644], ["O", 0.1615, 0.5592, 0.9078], ["O", 0.668, 0.901, 0.9587], ["O", 0.1416, 0.7952, 0.9627], ["N", 0.1102, 0.7026, 0.6972], ["O", 0.5963, 0.7848, 0.8456], ["Sm", 0.5953, 0.4775, 0.922], ["Sm", 0.7268, 0.6716, 0.8391], ["N", 0.5459, 0.2427, 0.9141], ["O", 0.5249, 0.8275, 0.6959], ["O", 0.9867, 0.2589, 0.6919], ["O", 0.0904, 0.9299, 0.7014], ["O", 0.8488, 0.0107, 0.6851], ["N", 0.3849, 0.9371, 0.7984], ["O", 0.0197, 0.9437, 0.7576], ["O", 0.2489, 0.2801, 0.8275], ["O", 0.8116, 0.1554, 0.6453], ["O", 0.8619, 0.4728, 0.6922], ["Si", 0.832, 0.4874, 0.6574], ["O", 0.6656, 0.4861, 0.7558], ["Sm", 0.325, 0.7799, 0.7245], ["Sm", 0.1078, 0.8158, 0.7957], ["Si", 0.945, 0.6158, 0.7119], ["O", 0.7471, 0.8542, 0.7443], ["O", 0.5243, 0.3944, 0.6953], ["Sm", 0.2118, 0.9221, 0.8776], ["Sm", 0.0166, 0.3507, 0.9319], ["Si", 0.6773, 0.0465, 0.9493], ["N", 0.6996, 0.3282, 0.6455], ["Si", 0.1584, 0.9918, 0.7351], ["N", 0.8308, 0.4142, 0.9179], ["O", 0.3735, 0.4677, 0.9163], ["O", 0.061, 0.4609, 0.8473], ["O", 0.6098, 0.5905, 0.8821]]}, "definitions": "The barrier for holes is the channel's valence edge less the insulator's, and that for electrons is the insulator's conduction edge less the channel's. By our own rule, the glass's valence edge passes over one filled level for every 20 anions, which in oxides usually puts it 0.2 to 0.7 eV under the highest, and with nitrogen can put it further. Its conduction edge passes over up to as many empty levels that are spread over fewer than ten atoms.", "run_times": ["r²SCAN and HSE06 on the channel's crystal in our DFT code (4 atoms): 11 s on 16 vCPUs (Intel Xeon).", "melt, quench and vibrations of the glass with PET-MAD, 6 runs (109 atoms): 1,698 to 2,359 s each on 4 vCPUs (AMD EPYC).", "r²SCAN relaxation of the glass in our DFT code, 6 runs (109 atoms): 157 to 579 s each on 16 vCPUs (AMD EPYC, Intel Xeon).", "levels of the glass in our DFT code, once with HSE06 and twice with dielectric-dependent PBE0, 6 runs (109 atoms): 177 to 545 s each on 16 vCPUs (AMD EPYC, Intel Xeon).", "melt and quench of the insulator on the channel with PET-MAD, 10 runs (290 atoms): 582 to 1,493 s each on 16 vCPUs (AMD EPYC, Intel Xeon).", "r²SCAN relaxation of the stack in our DFT code, 10 runs (380 atoms): 425 to 920 s each on 16 vCPUs (AMD EPYC, Intel Xeon)."]}